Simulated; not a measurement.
{"formula": "Tb5Au2Sb", "space_group": "I4/mcm", "property": "Mössbauer parameters", "of": {"nucleus": "121Sb"}, "method": {"name": "r²SCAN", "program": "our DFT code", "known_error": "In our tests its isomer shifts missed 16 measured ones by 0.5 mm/s on average, and its quadrupole couplings missed 83 measured ones of various elements, three of them Sb's, by 10% in the median."}, "notes": ["The parameters are for atoms at rest. Velocities are for the γ ray of 37.13 keV. The coupling is eQVzz, for the ground level's tabulated quadrupole moment Q of −543 mb (Stone, IAEA, INDC(NDS)-0833, 2021).", "The isomer shift is against InSb, from the density at the nucleus by a straight line that is fitted to the measured shifts of 16 sites. In our tests that line put InSb itself at +0.47 mm/s, and not at zero. How well it ranks similar crystals hasn't been tested. Any hyperfine field from the 4f moments of Tb is left out.", "Spin–orbit coupling is left out, which can move the gradients at and beside Au and Sb. In our tests it moved some heavy elements' by next to nothing, and Bi's in Bi₂Se₃ by over half.", "The remaining notes are on the crystal's structure and ground state.", "Tb is calculated as trivalent, with its 4f electrons held in the core, so their moment and levels are left out. Its PAW file is pslibrary's, regenerated with an added f projector that was set by agreement with VASP.", "The ground state's values with spin–orbit coupling are our DFT code's without it, plus the changes that VASP finds in r²SCAN, since our DFT code can't add it with our PAW files that hold 4f electrons in the core."], "values": {"sites": {"Sb": {"isomer_shift_mm_per_s": 1.69, "quadrupole_coupling_mm_per_s": 2.36, "Vzz_1e21_V_per_m2": -5.39, "asymmetry": 0, "Vzz_axis": "along c (towards a neighbouring Tb)"}}}, "structure": {"cell": {"a": 8.084, "c": 13.001}, "sites": [["Tb", "4c", 0, 0, 0], ["Tb", "16l", 0.1556, 0.6556, 0.1421], ["Au", "8h", 0.3633, 0.8633, 0], ["Sb", "4a", 0, 0, 0.25]], "relaxed_in": "r²SCAN", "starting_structure": "a calculated one from the Materials Project"}, "ground_state": {"method": "r²SCAN", "program": "our DFT code", "energy_above_hull_meV_per_atom": 12, "magnetic_order_without_4f_moments": "none"}, "notes_on_the_results": {"notes": ["By Löwdin's projections, Sb's valence shell holds 1.53 s and 3.93 p electrons, of which the p orbital along the axis of Vzz holds 1.32 electrons, and the two across it 1.30 each on average. These counts move charge from anions to cations, so they compare only between sites with like neighbours, and to about 0.03 electron. In our tests an imbalance of under 0.2 electron followed the gradient poorly. In a few test crystals an s electron was worth about −19 mm/s of shift, and a p electron +1."]}, "run_times": {"this_property": ["Our DFT code, r²SCAN single point with electric field gradients (16 atoms, 432 k-points): 16 s on 16 vCPUs (AMD EPYC).", "Our DFT code, r²SCAN single point with electric field gradients (16 atoms, 200 k-points): 20 s on 4 vCPUs (AMD EPYC).", "Our DFT code, r²SCAN single point (16 atoms, 200 k-points): 28 s on 4 vCPUs (AMD EPYC).", "Together these used 7.5 vCPU-minutes."]}}